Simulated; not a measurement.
{"material": "amorphous Si₅₂H₂₈N₂₀ at 2.289 g/cm³", "family": "covalent amorphous films", "design": {"base": "Si", "second": "N", "second_percent": 20, "third": "H", "third_percent": 28, "fourth": null, "fourth_percent": 0, "packing": 96}, "nominal_atomic_percent": {"H": 28.0, "N": 20.0, "Si": 52.0}, "method": "One cell of this glass, which learned potentials quenched from the melt and DFT then relaxed. One cell's values scatter about the glass's. Springs hindered gas molecules from forming while it was hot, and where there is Si they also hinder any O from bonding to C or H. The density is an input. So fast a quench leaves far more dangling bonds than a real film has, and the composition may really crystallise or unmix. VASP then calculated the cells in r²SCAN+rVV10 at one k-point, without spin. A cell counts as relaxed if no force is over 0.15 eV/Å. A learned potential proposes how the ions follow a strain or a field, and directions in which it slides are pinned. That can leave one cell's modulus a fifth too high. The moduli are Voigt's averages, an upper bound. Neighbours are counted within 0.4 Å of the sum of their covalent radii but not across four-membered rings, and their means are over the atoms other than hydrogen. The mean bond length averages each kind of bond's median, and leaves out bonds to hydrogen. The formation energy is from the elements' crystals and molecules, whose runs had their own cutoff and k-meshes, with no correction. The electrons' responses are plain r²SCAN's. The spectrum is of independent electrons on a finer mesh, with the empty bands raised by HSE06's shift. The index is at 633 nm, from ε∞ in a finite field, with that spectrum's dispersion. A defect's absorption can pull a cell's index below √ε∞.", "check_against_measurements": {"summary": "Against measurements on deposited films, at their measured densities, this method's mean error, and its root-mean-square error in a change, were: Young's modulus 15% high and 31% (9 cases, and 4 with no value); index 31% high and 76% (10 cases, and 7 with no value); dielectric constant κ 4% low and 23% (13 cases, and 1 with no value). Over amorphous materials of all sorts, they were 1% high and 2% for 50 bond lengths, and 1% high and 13% for 53 coordination numbers. The index did no better than predicting no change. No formation energy or thermal conductivity was compared.", "properties": {"Young's modulus": {"bar": "missed, with an error in a change of 31%, against a bar of 22% and 143% for predicting no change", "least_change_taken_as_resolved": "37%"}, "dielectric constant κ": {"bar": "missed, with an error in a change of 23%, against a bar of 15% and 40% for predicting no change", "least_change_taken_as_resolved": "27%"}, "mean bond length": {"bar": "missed, with an error in a change of 2.7% among films, against a bar of 2% and 22% for predicting no change", "least_change_taken_as_resolved": "4%"}, "mean coordination number": {"bar": "missed, with an error in a change of 13% (15% among films), against a bar of 10% and 69% for predicting no change", "least_change_taken_as_resolved": "17%"}}, "failed": {"refractive index": "an error in a change of 76%, against a bar of 3.5% and 18% for predicting no change"}}, "atoms_in_the_cell": {"H": 35, "N": 25, "Si": 65}, "density_g_per_cm3": 2.289, "youngs_modulus_gpa": 111.639, "mean_coordination": 3.711, "mean_bond_length_angstrom": 2.041, "formation_energy_ev_per_atom": -0.214, "pressure_gpa": 1.543, "static_dielectric_constant": 11.108, "refractive_index": 2.915, "bulk_modulus_gpa": 73.228, "shear_modulus_gpa": 44.802, "electronic_dielectric_constant": 7.977, "hse06_gap_between_levels_at_gamma_ev": 0.875, "failures": [], "structure_from_the_learned_potential": {"cubic_cell_side_angstrom": 11.706, "positions_angstrom": {"H": [[3.082, 4.339, 6.749], [4.34, 0.254, 1.753], [2.827, 2.754, 5.36], [8.891, 2.6, 5.866], [5.425, 3.769, 2.62], [11.476, 6.845, 2.313], [1.226, 2.821, 10.778], [8.495, 5.815, 5.499], [5.06, 10.467, 9.858], [10.641, 5.188, 3.733], [11.45, 8.04, 0.175], [10.284, 10.181, 1.821], [10.253, 3.207, 9.824], [1.765, 6.167, 8.078], [0.003, 1.054, 2.752], [4.831, 2.206, 4.134], [0.888, 3.345, 6.974], [10.825, 3.804, 5.695], [8.709, 5.823, 0.801], [7.711, 11.16, 8.439], [0.65, 2.295, 4.733], [10.372, 6.39, 5.404], [0.211, 5.758, 9.888], [9.613, 7.77, 1.433], [0.792, 8.789, 3.054], [1.326, 6.728, 5.671], [8.998, 8.346, 5.461], [1.793, 4.781, 4.458], [10.29, 9.376, 3.84], [10.064, 1.357, 4.36], [6.091, 1.118, 7.643], [10.83, 4.074, 11.286], [4.405, 2.799, 0.696], [9.66, 7.07, 3.545], [3.042, 7.852, 7.067]], "N": [[0.225, 10.506, 11.0], [5.619, 5.963, 10.796], [2.86, 9.831, 11.417], [7.764, 2.069, 1.957], [10.347, 8.702, 9.718], [2.889, 3.232, 2.773], [1.808, 0.292, 1.142], [0.411, 11.401, 4.896], [2.103, 7.46, 1.19], [2.292, 0.512, 9.987], [3.144, 9.825, 2.568], [4.758, 8.057, 0.974], [1.365, 8.113, 9.842], [6.447, 6.062, 1.844], [2.783, 0.582, 3.956], [4.708, 5.996, 8.043], [2.749, 10.013, 8.438], [7.269, 3.938, 0.036], [4.235, 8.115, 9.682], [2.707, 9.945, 5.527], [1.224, 4.828, 1.001], [10.741, 11.343, 8.671], [2.232, 0.61, 6.961], [2.814, 5.888, 10.442], [3.912, 5.355, 1.204]], "Si": [[7.598, 4.9, 1.441], [1.066, 1.814, 7.566], [9.704, 3.036, 8.45], [1.094, 7.398, 2.635], [4.168, 7.066, 4.601], [2.079, 11.515, 5.392], [3.357, 2.229, 4.103], [3.74, 9.357, 4.222], [8.152, 10.034, 7.55], [7.329, 8.723, 10.75], [8.564, 6.49, 8.024], [10.481, 0.97, 7.578], [6.185, 9.104, 1.051], [2.098, 2.236, 9.722], [7.915, 2.318, 0.237], [5.85, 11.424, 1.007], [1.465, 6.427, 9.492], [4.353, 6.433, 9.697], [7.707, 4.326, 8.399], [1.793, 11.185, 11.307], [11.193, 4.911, 0.753], [10.554, 11.459, 10.382], [3.207, 8.798, 1.113], [2.468, 5.885, 0.475], [9.126, 11.399, 5.971], [2.291, 9.117, 7.002], [7.605, 2.558, 5.119], [7.56, 0.404, 2.432], [10.297, 9.677, 8.286], [7.277, 0.307, 4.707], [0.597, 1.554, 1.296], [8.39, 10.742, 10.901], [2.831, 9.022, 9.859], [9.072, 8.347, 3.977], [5.219, 1.049, 8.857], [9.926, 6.785, 0.376], [5.421, 6.967, 6.694], [1.263, 3.536, 2.204], [4.208, 3.776, 1.795], [10.604, 6.53, 6.86], [11.514, 1.177, 4.292], [9.347, 11.211, 1.285], [5.562, 9.18, 9.318], [11.149, 4.269, 7.074], [10.662, 3.994, 2.851], [10.246, 1.449, 0.192], [9.145, 7.467, 10.015], [0.041, 8.842, 10.645], [8.347, 3.331, 2.998], [7.013, 5.791, 5.43], [2.012, 6.246, 4.448], [5.196, 6.398, 0.74], [11.702, 8.631, 6.808], [6.086, 9.155, 7.039], [4.343, 3.097, 9.504], [6.285, 4.389, 10.358], [6.684, 0.681, 10.76], [6.354, 3.871, 6.495], [6.196, 6.675, 3.48], [4.333, 4.343, 7.554], [2.934, 11.526, 2.389], [5.833, 10.173, 4.898], [10.944, 10.173, 5.248], [6.973, 8.871, 3.28], [3.05, 11.691, 8.461]]}}, "structure_relaxed_by_dft": {"cubic_cell_side_angstrom": 11.706, "positions_angstrom": {"H": [[3.056, 4.357, 6.775], [3.926, 0.883, 2.077], [3.393, 2.703, 5.372], [8.844, 2.63, 5.834], [5.174, 4.257, 3.269], [11.484, 6.897, 2.335], [1.2, 2.847, 10.702], [8.471, 5.725, 5.498], [5.076, 10.474, 9.84], [10.636, 5.168, 3.792], [11.432, 8.006, 0.15], [10.431, 10.285, 1.856], [10.073, 3.089, 9.851], [1.809, 6.109, 8.094], [11.679, 1.045, 2.72], [4.884, 1.947, 3.672], [1.687, 2.844, 6.295], [10.982, 3.741, 5.896], [8.797, 5.806, 0.865], [7.711, 11.163, 8.511], [0.43, 2.275, 4.735], [10.353, 6.272, 5.462], [0.228, 5.728, 9.928], [9.592, 7.822, 1.424], [0.876, 8.785, 3.157], [1.334, 6.857, 5.637], [8.968, 8.277, 5.511], [1.806, 4.791, 4.586], [10.233, 9.309, 3.823], [9.957, 1.19, 4.163], [6.014, 1.143, 7.587], [10.793, 4.125, 11.309], [4.93, 2.963, 1.252], [9.588, 7.023, 3.521], [2.974, 7.805, 7.045]], "N": [[0.237, 10.474, 10.908], [5.63, 5.965, 10.812], [2.843, 9.828, 11.392], [7.752, 2.052, 1.896], [10.367, 8.659, 9.642], [2.843, 3.274, 2.834], [1.682, 0.25, 1.115], [0.315, 11.309, 4.859], [2.121, 7.504, 1.217], [2.236, 0.519, 9.953], [3.141, 9.923, 2.555], [4.783, 8.108, 0.972], [1.381, 8.071, 9.837], [6.473, 6.049, 1.844], [2.594, 0.611, 4.028], [4.723, 5.997, 8.041], [2.738, 9.967, 8.426], [7.328, 3.947, 0.005], [4.254, 8.109, 9.686], [2.639, 9.925, 5.516], [1.228, 4.87, 1.021], [10.818, 11.346, 8.556], [2.108, 0.522, 7.003], [2.845, 5.901, 10.478], [3.93, 5.414, 1.266]], "Si": [[7.646, 4.904, 1.417], [1.13, 2.067, 7.427], [9.606, 3.048, 8.431], [1.123, 7.408, 2.655], [4.174, 7.124, 4.61], [1.971, 11.499, 5.44], [3.449, 2.124, 4.023], [3.699, 9.424, 4.205], [8.15, 10.078, 7.57], [7.367, 8.719, 10.768], [8.432, 6.547, 8.011], [10.513, 1.032, 7.504], [6.21, 9.198, 1.018], [2.105, 2.257, 9.662], [7.905, 2.297, 0.176], [5.663, 11.443, 0.935], [1.489, 6.381, 9.503], [4.372, 6.429, 9.704], [7.655, 4.336, 8.393], [1.779, 11.183, 11.27], [11.187, 4.952, 0.776], [10.602, 11.448, 10.274], [3.23, 8.869, 1.118], [2.495, 5.915, 0.509], [9.092, 11.429, 5.957], [2.238, 9.084, 6.993], [7.551, 2.545, 5.089], [7.472, 0.353, 2.287], [10.298, 9.678, 8.228], [7.279, 0.286, 4.596], [0.554, 1.554, 1.229], [8.483, 10.735, 10.879], [2.836, 9.003, 9.856], [9.008, 8.289, 4.021], [5.195, 1.006, 8.839], [10.011, 6.886, 0.352], [5.458, 6.952, 6.695], [1.274, 3.528, 2.167], [4.276, 3.972, 2.121], [10.543, 6.373, 6.939], [11.423, 1.092, 4.247], [9.392, 11.199, 1.284], [5.584, 9.177, 9.329], [11.313, 4.17, 7.313], [10.68, 4.001, 2.863], [10.224, 1.408, 0.127], [9.124, 7.452, 9.991], [0.044, 8.817, 10.582], [8.359, 3.276, 2.961], [6.987, 5.742, 5.42], [2.032, 6.249, 4.468], [5.22, 6.444, 0.744], [11.656, 8.508, 6.783], [6.131, 9.132, 7.038], [4.36, 3.082, 9.539], [6.296, 4.394, 10.358], [6.737, 0.602, 10.726], [6.304, 3.825, 6.504], [6.189, 6.672, 3.48], [4.312, 4.338, 7.564], [2.859, 11.648, 2.404], [5.792, 10.202, 4.909], [10.872, 10.083, 5.266], [6.939, 8.885, 3.279], [2.969, 11.662, 8.43]]}}, "run_times": ["melt and quenches on learned NEPs in LAMMPS, and an anneal on PET-MAD-S 1.6, 6 runs (125 atoms): 6,301 to 6,660 s each on 4 vCPUs (AMD EPYC).", "r²SCAN+rVV10 relaxation in VASP, 6 runs (125 atoms): 555 to 1,931 s each on 16 vCPUs (AMD EPYC).", "r²SCAN response to a field in VASP, 3 runs (125 atoms): 1,398 to 2,364 s each on 16 vCPUs (AMD EPYC).", "r²SCAN+rVV10 force constants in VASP, 3 runs (125 atoms): 870 to 1,096 s each on 16 vCPUs (AMD EPYC).", "r²SCAN+rVV10 elastic constants in VASP, 6 runs (125 atoms): 868 to 1,870 s each on 16 vCPUs (AMD EPYC, Intel Xeon).", "HSE06 levels in VASP, 4 runs (125 atoms): 96 to 152 s each on 16 vCPUs (AMD EPYC, Intel Xeon).", "r²SCAN optical spectrum in VASP, 4 runs (125 atoms): 371 to 489 s each on 16 vCPUs (AMD EPYC, Intel Xeon).", "r²SCAN response to a field in VASP, with no result: 135 s on 16 vCPUs (AMD EPYC)."]}